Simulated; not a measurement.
{"formula": "Ca3Pd2Sn4", "space_group": "C2/m", "property": "plasma frequency and Fermi velocity", "method": {"name": "r²SCAN", "program": "The DFT code and BoltzTraP2 26.3.1", "known_error": "In our tests on 28 metals, its plasma frequencies missed the measured ones by 13% in the median and were mostly too high, most of all in the magnets Fe and FeSn, at 1.7 and 2.6 times the measured."}, "notes": ["BoltzTraP2 interpolated the bands from 746 irreducible k-points. The sums over the Fermi surface are at 300 K, without spin–orbit coupling. The plasma frequency is Drude's, unscreened. All electrons are taken to have one mean free path λ, which isn't calculated. Correlations that make electrons heavier are left out."], "structure": {"cell": {"a": 11.105, "b": 4.765, "c": 8.998, "beta": 107.33}, "sites": [["Ca", "2a", 0, 0, 0], ["Ca", "4i", 0.3743, 0, 0.3131], ["Pd", "4i", 0.3282, 0, 0.6537], ["Sn", "4i", 0.1008, 0, 0.4138], ["Sn", "4i", 0.2847, 0, 0.9252]], "relaxed_in": "r²SCAN", "starting_structure": "a calculated one from the Alexandria database"}, "values": {"plasma_frequency_eV": 3.21, "rms_fermi_velocity_1e5_m_per_s": 4.63, "resistivity_times_mean_free_path_1e-16_ohm_m2": 24.6, "lowest_plasma_frequency_eV": 2.23, "highest_plasma_frequency_eV": 3.97, "resistivity_times_mean_free_path_along_best_axis_1e-16_ohm_m2": 16.9, "resistivity_times_mean_free_path_along_worst_axis_1e-16_ohm_m2": 41.1}, "ground_state": {"method": "r²SCAN", "program": "dft", "energy_above_hull_meV_per_atom": 25, "magnetic_order": "none"}, "notes_on_the_results": {"notes": ["The plasma frequency is 3.97 eV along b, 3.20 at 11° from a and 2.23 at 11° from the normal to the ab plane, with a root mean square of 3.21. On their own k-mesh, these sums have 0.47 states per eV and atom at the Fermi level.", "The resistivity times λ is 16.9 × 10⁻¹⁶ Ω m² along b, 25.9 at 3° from a and 41.1 at 3° from the normal to the ab plane, with a harmonic mean of 24.6."]}, "run_times": {"this_property": ["r²SCAN single point with band energies, 5 runs (9 atoms, 240 k-points): from 16 s (bands at 112 k-points) to 26 s (bands at 746 k-points) on 16 vCPUs (AMD EPYC), summing to 1.8 min.", "BoltzTraP2, band interpolation and Boltzmann transport, 3 runs (9 atoms, 5 bands): from 4 s (112 irreducible k-points) to 5 s (746 irreducible k-points) on 4 vCPUs (AMD EPYC), summing to 13 s.", "Together these used 30 vCPU-minutes."]}}